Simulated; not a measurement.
{"formula": "K2ReH9", "space_group": "P-62m", "property": "the band gap in LAK, TASK, mTASK or HLE17, semilocal stand-ins for a hybrid", "method": {"name": "a meta-GGA made for gaps, starting from the crystal as relaxed in r²SCAN", "program": "VASP 6.6.1", "settings": {"functional": "HLE17"}, "run_in": "HLE17", "in_general": "Each meta-GGA is self-consistent on the ground state's structure and magnetic order, without spin–orbit coupling. Against measured gaps, our mean signed errors for s–p semiconductors and for insulators over 4.5 eV were: TASK +0.1 and −0.5 eV, mTASK +0.4 and +0.5, LAK −0.2 and −2.4, HLE17 −0.3 and −1.7, and r²SCAN −0.6 and −2.5. All were low for oxides with empty d shells, and TASK averaged −0.7 in oxides and fluorides. VASP gives the levels, and our own scripts find the band edges. Any check in GPAW calls Libxc through a wrapper of our own for LAK and HLE17, and makes some of its PAW files afresh.", "caveats": ["HLE17's authors scaled its exchange and correlation empirically, partly to match semiconductors' measured band gaps, and this crystal may have been among those used."]}, "values": {"band_gap_in_HLE17_in_eV": 6.12, "excess_of_the_least_direct_gap_over_the_band_gap_in_HLE17_in_eV": 0.17}, "structure": {"cell": {"a": 9.508, "c": 5.516}, "sites": [["K", "3f", 0.408, 0, 0], ["K", "3g", 0.7372, 0, 0.5], ["Re", "1a", 0, 0, 0], ["Re", "2d", "1/3", "2/3", 0.5], ["H", "3f", 0.8241, 0, 0], ["H", "6i", 0.1271, 0, 0.2155], ["H", "6k", 0.1435, 0.51, 0.5], ["H", "12l", 0.2228, 0.6909, 0.2786]], "relaxed_in": "r²SCAN", "starting_structure": "a measured one from the Crystallography Open Database"}, "notes_on_the_results": {"notes": ["Band gap in HLE17, by VASP, on the structure that r²SCAN gave: 6.12 eV, indirect, from L to a point near k = (0.2, 0.2, 0). The least direct gap is 6.29 eV, at a point near k = (0.49, 0.02, 0.32). Here k is in the reciprocal axes of the conventional cell.", "Band gap in r²SCAN itself, by our DFT code in the ground state: 5.66 eV, indirect, from L to K."]}, "run_times": {"this_calculation": ["VASP, HLE17 ground state and band-edge search (36 atoms, 36 k-points): 27 min on 16 vCPUs (AMD EPYC)."]}}